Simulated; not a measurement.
{"formula": "NiGe", "space_group": "Pnma", "property": "dilute substitutional solute", "of": {"solute": "Ga"}, "method": {"name": "r²SCAN supercell, relaxed in a fixed cell and corrected for its strain", "program": "dft", "known_error": "In pure non-magnetic metals, plain r²SCAN missed 22 measured heats of solution by 0.13 eV on average and up to 0.5, 32 changes of volume by 0.6 Å³ and up to 3.8, with transition metals' the worst, and 18 bindings with a vacancy by 0.07 eV and up to 0.2, and all three heats at saturation were 0.3 to 0.7 eV too high; no compound was checked."}, "notes": ["One atom of Ga took the place of one of Ge or Ni in a supercell of 64 atoms that repeats every 10.5 Å, and the atoms were relaxed in the fixed cell. Each of two unlike sites was calculated.", "No site between the atoms was calculated. Each relaxation kept its starting symmetry, so a lower form with less would have been missed. Zero-point motion and the entropy of vibrations are left out."], "values": {"replaces": "Ge", "heat_of_solution_from_its_element_eV": -0.46, "chemical_potential_of_the_replaced_atom_for_that_heat_from_its_element_eV": -0.23, "heat_of_solution_at_saturation_eV": 0.05, "change_of_volume_Å3_per_solute_atom": -0.8}, "structure": {"cell": {"a": 5.317, "b": 3.443, "c": 5.807}, "sites": [["Ni", "4c", 0.0049, 0.25, 0.1924], ["Ge", "4c", 0.1906, 0.25, 0.5857]], "relaxed_in": "r²SCAN", "starting_structure": "a measured one from the Crystallography Open Database"}, "ground_state": {"method": "r²SCAN", "program": "dft", "energy_above_hull_meV_per_atom": 0, "magnetic_order": "none"}, "notes_on_the_results": {"notes": ["Its heat of solution on Ge is −0.46 eV, counted from α-Ga (space group Cmce), so dissolving it gives off heat. That is for the growth of the host that favours the solute most, with a chemical potential, counted from the element at 0 K, of −0.23 eV for Ge, in equilibrium with solid Ni₃Ge₂ (structure by analogy). It would be 1.40 eV on Ni, in the growth that favours each. At saturation the heat on Ge is 0.05 eV, with chemical potentials, counted from the elements at 0 K, of −0.51 eV for Ga and −0.23 eV for Ge, in equilibrium with solid Ni₃Ge₂ (structure by analogy) and solid Ni₂Ga₃ from the Materials Project. The higher that is, the less dissolves.", "Relaxing moves the nearest atoms: 6 Ni by 0.03 Å outwards on average. By the cell's stress and the host's bulk modulus, each atom of Ga would shrink the crystal by 0.8 Å³, or 6% of a mean atom's volume. No moment was put on the solute."]}, "run_times": {"this_property": ["Choice of a supercell: 3 s on 16 vCPUs (Intel Xeon).", "r²SCAN single point, 7 runs: from 8 s (8 atoms, 1,536 k-points) to 5.1 min (64 atoms, 192 k-points) on 16 vCPUs (AMD EPYC), summing to 15 min.", "r²SCAN relaxation in a fixed cell, 4 runs (64 atoms, 3×3×3 k-mesh): from 73 s (4 steps) to 87 s (5 steps) on 16 vCPUs (AMD EPYC), summing to 5.4 min.", "Together these used 5.5 vCPU-hours.", "Its runs, timed or not, include those on the perfect crystal, but not any shared ones behind its elements' energies and its competing phases."]}}